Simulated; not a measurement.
{"title": "Diffusion of Sb through Hf, by vacancies", "series": ["Guests in Hf, on the host's site", "Sb in elemental metals, on the host's site"], "method": "Plane-wave PAW DFT in our DFT code, in a neutral periodic cell of the ideal crystal, of fixed size, at 0 K, with no zero-point energy or spin–orbit coupling. The learned potential PET-MAD-S 1.6 proposed starting structures, and gives none of the values. r²SCAN relaxed them with quicker settings: a 2×2×2 k-mesh, a smearing of 0.2 eV, coarser grids, larger cores for a host's late metals, and plane waves that fade out around 390 eV. r²SCAN's energies are single points at those structures, on a 5×5×5 mesh (interpolated from a coarser one) with that cutoff at 390 eV and a search for lower electronic and magnetic states, and are extrapolated from a smearing of 0.1 eV to none. PBEsol, RPBE and optB86b-vdW gave single points on the coarse mesh, with spin only where r²SCAN has moments and with those structures stretched to each one's own lattice, and take r²SCAN's correction for the mesh.", "search": "The potential found 8 forms and tried 35 paths between them. r²SCAN then made 9 relaxations, screened the saddles that could matter by single points, and made 10 climbing-image elastic bands, from bent starts. No saddle's vibrations were calculated. The search allows one vacancy, within 5.7 Å of the guest, and at most one host atom on a wrong site, so it leaves out clusters of vacancies. This is diffusion through the perfect lattice, while in a real film grain boundaries are often much faster.", "definitions": "The migration barrier is the highest saddle of the lowest path found on which the guest can travel without end, over the defect's lowest form. The pair has to travel as a whole, so the vacancy must also get round the guest, or leave it and come back. A binding energy is positive where the two attract. The activation energies are the highest saddle over the lone guest on its site, with and without the cost of making the vacancy, and hold at low temperature while few guests are paired. But where a vacancy costs less than the binding energy, most guests on these sites are paired in equilibrium, so the one with equilibrium vacancies counts from the pair, and equals the migration barrier. Clusters aren't allowed for. A guest that prefers another sort of site has to pay that difference too. A removed host atom joins the host. A relaxation volume is by how much the defect would swell the crystal at a fixed shape (which the bulk modulus also assumes), and directions are on the conventional cell's three axes.", "known_errors": "Against measurements, the main method's activation energies were 7% off on average (0.23 eV, and at worst 32% too low, for Pt in Pt) for self-diffusion in 9 metals, and 6% off on average (0.22 eV, and at worst 17% too high, for Al in Zr) for 14 solutes in Ni, W, Ti and Zr. Differences between guests in one host were off by 0.28 eV, which is 74% of their mean size, and 10 of the 11 over 0.3 eV had the right sign. That misses our mark for the differences. The barrier wasn't checked apart from the other terms. In tests, a final mesh 1.6 times as dense moved 9 barriers by 0.01 eV on average (0.4% of their size, and 0.03 eV at most), and 21 vacancies' formation energies by 0.03 eV on average (1.4% of their size, and 0.13 eV at most). Cells of twice the size moved 14 barriers by 0.09 eV on average (3.0% of their size, and 0.39 eV at most), and 12 vacancies' formation energies by 0.07 eV on average (2.3% of their size, and 0.29 eV at most). VASP in our DFT code's place moved 7 barriers by 0.01 eV on average (0.3% of their size, and 0.02 eV at most), and 4 vacancies' formation energies by 0.01 eV on average (0.3% of their size, and 0.02 eV at most). The search can miss a lower path or form. Of 53 routes that a test searched again, twice as hard and with other potentials, 4 ended with a saddle or a resting form over 0.1 eV lower, and 2 with one that much higher, by up to 23% of the barrier. Binding energies are less sure in proportion. The denser mesh moved 7 of them by 0.03 eV on average (9% of their size, and 0.06 eV at most), and the larger cells moved 10 by 0.04 eV (10%, and 0.14 eV at most).", "host": {"name": "Hf", "structure": "hexagonal close-packed", "space_group": "P6_3/mmc (194)", "r²SCAN lattice constants, Å": [3.199, 3.199, 5.047], "r²SCAN bulk modulus, GPa": 110, "supercell": "96 sites, at least 12.79 Å from their images"}, "values": {"migration barrier, eV": {"r²SCAN": 1.06, "PBEsol": 0.96, "RPBE": 0.97, "optB86b-vdW": 0.93}, "vacancy's formation energy, eV": {"r²SCAN": 2.52, "PBEsol": 2.35, "RPBE": 2.24, "optB86b-vdW": 2.32}, "activation energy with equilibrium vacancies, eV": {"r²SCAN": 3.24, "PBEsol": 3.07, "RPBE": 2.92, "optB86b-vdW": 3.0}, "binding energy of the lowest pair, eV": {"r²SCAN": 0.34, "PBEsol": 0.24, "RPBE": 0.29, "optB86b-vdW": 0.25}, "activation energy at a fixed concentration of vacancies, eV": {"r²SCAN": 0.72, "PBEsol": 0.72, "RPBE": 0.68, "optB86b-vdW": 0.68}, "r²SCAN binding energy of a pair 5.54 Å apart, partly with the quicker settings, eV": -0.02, "the path's highest hop that moves the guest": {"in which": "the guest moves 3.13 Å", "its top over the lowest pair, eV": {"r²SCAN": 0.97, "PBEsol": 0.96, "RPBE": 0.85, "optB86b-vdW": 0.89}}, "directions": "That barrier is for travel within the (0 0 1) plane or any equivalent. A vacancy that goes further than 5.7 Å from the guest wasn't tried, and might open more directions at that barrier.", "migration barrier in all three dimensions (an upper bound), eV": {"r²SCAN": 1.32, "PBEsol": 1.19, "RPBE": 1.11, "optB86b-vdW": 1.13}, "agreement": "r²SCAN, PBEsol, RPBE and optB86b-vdW put the migration barrier from 0.93 to 1.06 eV, a spread of 12% of r²SCAN's value."}, "rates": {"about": "Each is log₁₀ of a rate in s⁻¹, as ν exp(−E/kT) with that functional's energy. ν is 1.7 THz, the frequency in a sine-shaped well of the limiting hop's r²SCAN height, length and mass. That leaves out the entropy and the number of equivalent hops, which can add two or more decades, and an error of 0.1 eV is 0.75 decades at 400 °C.", "one pair's passages over the highest saddle": {"100 °C": {"r²SCAN": -2.1, "PBEsol": -0.7, "RPBE": -0.9, "optB86b-vdW": -0.3}, "400 °C": {"r²SCAN": 4.3, "PBEsol": 5.1, "RPBE": 4.9, "optB86b-vdW": 5.3}, "800 °C": {"r²SCAN": 7.2, "PBEsol": 7.7, "RPBE": 7.7, "optB86b-vdW": 7.9}}, "one guest atom's, with equilibrium vacancies": {"100 °C": {"r²SCAN": -31.6, "PBEsol": -29.3, "RPBE": -27.3, "optB86b-vdW": -28.3}, "400 °C": {"r²SCAN": -12.1, "PBEsol": -10.8, "RPBE": -9.7, "optB86b-vdW": -10.2}, "800 °C": {"r²SCAN": -3.0, "PBEsol": -2.2, "RPBE": -1.5, "optB86b-vdW": -1.9}}}, "the lowest form, in r²SCAN": {"form": "The guest is on a site of Hf, 0.03 Å from its centre. Empty site: Hf (3.2 Å from the guest).", "guest's nearest atoms' distances, Å": {"Hf": [3.08, 3.08, 3.1, 3.14, 3.14, 3.16, 3.16, 3.18, 3.19, 3.2, 3.21]}, "guest's moment, μB": 0.0, "relaxation volume, Å³": -9.7, "atoms around the guest (x y z from it, Å)": "Hf 1.55 -0.92 2.50; Hf 1.55 -0.92 -2.50; Hf 1.58 2.67 0.00; Hf -0.04 1.83 -2.55; Hf -0.04 1.83 2.55; Hf -1.63 -0.93 -2.54; Hf -1.63 -0.93 2.54; Hf -1.57 -2.77 0.00; Hf -3.19 0.02 0.00; Hf -1.64 2.74 0.00; Hf 1.59 -2.79 0.00"}, "the highest saddle, in r²SCAN": {"on a hop in which": "an atom of Hf moves 3.19 Å", "that atom's nearest atoms' distances, Å": {"Hf": [2.78, 2.95, 2.95, 3.24, 3.24, 3.25, 3.25], "Sb": [3.09]}, "guest's nearest atoms' distances, Å": {"Hf": [3.07, 3.07, 3.09, 3.14, 3.14, 3.18, 3.18, 3.18, 3.18, 3.18, 3.18]}, "guest's moment, μB": 0.0, "relaxation volume, Å³": -11.2, "atoms around the guest (x y z from it, Å)": "Hf 1.63 2.60 0.00; Hf -1.44 -2.71 0.00; Hf 2.67 -1.57 0.00; Hf 1.50 -0.87 2.62; Hf 1.50 -0.87 -2.62; Hf -0.05 1.87 2.57; Hf -0.05 1.87 -2.57; Hf -1.65 -0.89 2.57; Hf -1.61 2.74 0.00; Hf -1.65 -0.89 -2.57; Hf -3.18 0.02 0.00"}, "path": {"about": "Energies here are r²SCAN's with the quicker settings, over form A, which is the lowest with the final ones. These hops can be repeated without end, and each round advances the guest by 2.77 Å along [1 2 0] on average.", "forms": {"A": {"energy, eV": 0.0, "form": "The guest is on a site of Hf, 0.03 Å from its centre. Empty site: Hf (3.2 Å from the guest)."}}, "hops": [{"from": "A", "to": "A", "in which": "an atom of Hf moves 3.19 Å", "top, eV": 1.03}, {"from": "A", "to": "A", "in which": "the guest moves 3.13 Å", "top, eV": 0.96}, {"from": "A", "to": "A", "in which": "an atom of Hf moves 3.02 Å", "top, eV": 0.96}]}, "run_times": ["r²SCAN relaxation of the perfect supercell, in our DFT code (96 atoms): 105 s on 16 vCPUs (AMD EPYC).", "r²SCAN single points at the full cutoff, on the fine mesh with a search for lower electronic states, and on the coarse mesh, in our DFT code, 2 runs (95 to 96 atoms): 1,105 to 1,167 s each on 32 vCPUs (AMD EPYC).", "single points in PBEsol, RPBE, optB86b-vdW, in our DFT code, 2 runs (95 to 96 atoms): 333 to 343 s each on 8 vCPUs (AMD EPYC).", "relaxations of a reference crystal or molecule in each functional, in our DFT code, 4 runs (2 to 6 atoms): 8 to 56 s each on 8 vCPUs (AMD EPYC).", "a search for forms and paths with the learned potential PET-MAD-S 1.6, which only proposes structures (95 atoms): 159 s on 8 vCPUs (Intel Xeon).", "a stretch of the search for the lowest path, which is many r²SCAN relaxations and elastic bands, in our DFT code (95 atoms): 410 s on one H100.", "r²SCAN single points at the full cutoff, on the fine mesh with a search for lower electronic states, and on the coarse mesh, in our DFT code, 8 runs (95 to 96 atoms): 51 to 97 s each on one H100.", "single points in PBEsol, RPBE, optB86b-vdW, in our DFT code, 2 runs (95 to 96 atoms): 14 to 130 s each on one H100.", "a search for single sites' forms with the learned potential PET-MAD-S 1.6, which only proposes structures, 2 runs (95 to 96 atoms): 52 to 109 s each on 4 vCPUs (AMD EPYC).", "r²SCAN relaxations of one site, in our DFT code, 2 runs (95 to 96 atoms): 293 to 364 s each on 8 vCPUs (AMD EPYC, AMD EPYC 9755)."]}